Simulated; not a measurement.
{"formula": "Cs2AgF4", "space_group": "Cmce", "property": "orbital make-up of the electronic states", "method": {"name": "r²SCAN, with Löwdin's projections of the states", "program": "our DFT code", "known_error": "In our tests on 61 crystals, our DFT code and VASP agreed within 0.05 eV on a centre and 1 point on a share nine times in ten, but another choice of orbitals often changes a share by 10 to 60% of itself, and typically moves a centre by 0.1 eV, or by 0.3 for an early metal's d and 0.7 for a metal's p."}, "notes": ["Our DFT code projects the states on free atoms' orbitals, made orthogonal by Löwdin's method, and our own script averages over energy, so counts and shares are approximate.", "A shell's centre is the mean energy of the middle 80% of its filled states, over all its element's atoms, and its marks are the means around their 10% and 90% points. Its count includes its share of the bonds, so a formally empty shell has one too.", "What a shell has below the lowest energy that is counted, as in the 2s bands of N, O and F, is left out, so its count can be short.", "Energies are from the valence-band top, and states are counted down to −12 eV, or −17 for Cs 5p. A shell may have gaps between its marks, so its centre is a mean and needn't be a level. Weight in a distant band can pull a mark far out, and the centre too.", "The shares of the highest filled and the lowest empty state are means over any states that are degenerate with them. Those within 0.3 eV can differ, since a flatter band nearby can outweigh that state.", "The rest of the states lies in shells that aren't named, such as most elements' outer s, or in no orbital, as between the atoms. Most metals' empty p shells aren't projected on, so their neighbours' counts and shares take in part of that weight.", "The empty d shell of Cs isn't projected on, so the other atoms' shares take in part of that weight.", "These states are calculated without spin–orbit coupling, which would split Cs 5p.", "The remaining notes are on the crystal's structure and ground state.", "r²SCAN can choose the wrong magnetic order, or give one to a crystal that really has none."], "caution": "The crystal's structure or ground state is in some doubt; see the notes after the results.", "values": {"filled_shells": {"Cs 5p": {"electrons_per_atom": 5.9, "centre_eV": -6.86, "lower_mark_eV": -7.2, "upper_mark_eV": -5.8}, "Ag 4d": {"electrons_per_atom": 9.3, "centre_eV": -2.87, "lower_mark_eV": -5.0, "upper_mark_eV": -1.1}, "F 2p": {"electrons_per_atom": 5.7, "centre_eV": -3.09, "lower_mark_eV": -4.9, "upper_mark_eV": -1.7}}, "shares_within_0.3_eV_of_the_valence_band_top_percent": {"F 2p": 51, "Ag 4d": 47, "the rest": 2}, "shares_within_0.3_eV_of_the_conduction_band_bottom_percent": {"Ag 4d": 56, "F 2p": 41, "the rest": 3}, "shares_of_the_highest_filled_state_percent": {"F 2p": 50, "Ag 4d": 48, "the rest": 1}, "shares_of_the_lowest_empty_state_percent": {"Ag 4d": 57, "F 2p": 40, "the rest": 3}, "other_spins_edge_below_the_valence_band_top_eV": 0.5, "other_spins_edge_above_the_conduction_band_bottom_eV": 3.45, "top_and_bottom_have_opposite_spins": true}, "structure": {"cell": {"a": 14.309, "b": 6.45, "c": 6.45}, "sites": [["Cs", "8d", 0.3571, 0, 0], ["Ag", "4a", 0, 0, 0], ["F", "8d", 0.1491, 0, 0], ["F", "8f", 0, 0.2307, 0.2307]], "relaxed_in": "r²SCAN", "starting_structure": "a calculated one from the Materials Project"}, "ground_state": {"method": "r²SCAN", "program": "our DFT code", "energy_above_hull_meV_per_atom": 0, "magnetic_order": "ferromagnetic", "kind_of_order_is_decided_in_this_method": false}, "notes_on_the_results": {"notes": ["The highest energy at which Cs 5p holds most of the states is −6.44 eV, and the next band begins 0.45 eV above that.", "The remaining notes are on the crystal's structure and ground state.", "The magnetic order is undecided, since the lowest states are too close to rank with confidence.", "Without a U, the gap in r²SCAN of a compound with moments on an open d shell can be several times too narrow."]}, "run_times": {"this_property": ["Our DFT code, r²SCAN single point with density of states (14 atoms, 5×5×5 k-mesh, 900-point k-mesh for the density of states, spin-polarised): 43 s on 16 vCPUs (AMD EPYC)."]}}